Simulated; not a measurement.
{"material": "amorphous Ga₃₀Zn₂₉In₂₁Al₂₀ oxide", "family": "amorphous oxide semiconductors", "design": {"base": "In", "second": "Al", "second_percent": 20, "third": "Zn", "third_percent": 29, "fourth": "Ga", "fourth_percent": 30}, "nominal_atomic_percent": {"Al": 8.49, "Ga": 12.74, "In": 8.92, "O": 57.54, "Zn": 12.31}, "method": "One cell of this glass, which learned potentials quenched from the melt and DFT then relaxed. One cell's values scatter about the glass's. Springs kept the hot anions from pairing. So fast a quench leaves more disorder than a real glass has, and the composition may really crystallise or unmix. VASP then calculated the cells in r²SCAN+rVV10 at one k-point, without spin. A cell counts as relaxed if no force is over 0.15 eV/Å. A learned potential proposes how the ions follow a strain or a field, and directions in which it slides are pinned. That can leave one cell's modulus a fifth too high. The moduli are Voigt's averages, an upper bound. Neighbours are counted within 1.32 times the cation's usual distance to its three nearest anions, and their means are over the cations. The mean bond length averages each kind of bond's median. The formation energy is from the elements' crystals and molecules, whose runs had their own cutoff and k-meshes, with no correction. The electrons' responses are plain r²SCAN's. ε∞ is from our DFT code, by perturbation theory on a 3×3×3 mesh, with the cells as VASP had relaxed them. The ions' part of κ is VASP's, with Born charges from a finite field at one k-point. The spectrum is VASP's, of independent electrons on a 3×3×3 mesh, with the empty bands raised by HSE06's shift. Tauc's line is fitted where α is 30,000 to 200,000 per cm, and no gap is given where it ends well below the cells' lowest transitions. The index is at 633 nm, from our DFT code's ε∞, with that spectrum's dispersion.", "check_against_measurements": {"summary": "Against measurements on dense films and bulk glasses of oxides and oxynitrides, this method's mean error, and its root-mean-square error in a change, were: density 1% low and 5% (45 cases); Young's modulus 18% low and 21% (29 cases); index 1% high and 3% (34 cases); dielectric constant κ 3% low and 37% (76 cases); Tauc gap 13% low and 23% (31 cases, and 1 with no value). Over amorphous materials of all sorts, they were 1% high and 2% for 50 bond lengths, and 1% high and 13% for 53 coordination numbers. No formation energy or thermal conductivity was compared. Those cases had ε∞ from VASP's finite field at one k-point, so the index and κ with our DFT code's ε∞ haven't been compared with measurements.", "properties": {"density": {"bar": "met", "least_change_taken_as_resolved": "12%"}, "Young's modulus": {"bar": "missed, with an error in a change of 21% (23% among films), against a bar of 11% and 64% for predicting no change", "least_change_taken_as_resolved": "26%"}, "refractive index": {"bar": "missed, with an error in a change of 4.1% among films, against a bar of 3.5% and 19% for predicting no change", "least_change_taken_as_resolved": "7%"}, "dielectric constant κ": {"bar": "missed, with an error in a change of 37% (45% among films), against a bar of 15% and 90% for predicting no change", "least_change_taken_as_resolved": "57%"}, "mean bond length": {"bar": "missed, with an error in a change of 2.7% among films, against a bar of 2% and 22% for predicting no change", "least_change_taken_as_resolved": "4%"}, "mean coordination number": {"bar": "missed, with an error in a change of 13% (15% among films), against a bar of 10% and 69% for predicting no change", "least_change_taken_as_resolved": "17%"}}}, "atoms_in_the_cell": {"Al": 9, "Ga": 13, "In": 8, "O": 57, "Zn": 12}, "density_g_per_cm3": 5.35, "youngs_modulus_gpa": 115.348, "mean_coordination": 4.738, "mean_bond_length_angstrom": 1.957, "formation_energy_ev_per_atom": -2.118, "static_dielectric_constant": 12.783, "refractive_index": 1.967, "bulk_modulus_gpa": 95.011, "shear_modulus_gpa": 44.444, "electronic_dielectric_constant": 3.734, "hse06_gap_between_levels_at_gamma_ev": 2.915, "failures": [], "structure_from_the_learned_potential": {"cubic_cell_side_angstrom": 10.579, "positions_angstrom": {"Al": [[7.161, 6.793, 8.471], [7.45, 9.741, 9.26], [1.124, 2.608, 4.915], [2.408, 9.732, 8.253], [5.497, 5.695, 3.506], [9.745, 6.697, 4.692], [3.149, 6.808, 8.906], [3.727, 1.825, 6.969], [8.728, 1.465, 7.432]], "Ga": [[2.251, 5.689, 4.064], [6.823, 5.527, 0.611], [10.496, 1.581, 1.922], [5.142, 8.096, 0.154], [9.502, 0.805, 4.683], [6.846, 2.535, 9.111], [7.047, 7.572, 5.767], [3.844, 3.728, 9.35], [0.662, 2.901, 9.139], [4.815, 2.919, 4.722], [8.978, 3.542, 0.375], [10.518, 5.821, 9.122], [7.368, 8.021, 2.586]], "In": [[2.114, 4.687, 6.994], [2.4, 7.888, 6.013], [10.352, 0.093, 10.012], [6.446, 0.16, 4.858], [7.594, 0.604, 1.672], [7.81, 3.724, 3.611], [2.132, 3.492, 1.783], [5.011, 2.57, 1.727]], "O": [[7.963, 6.839, 1.229], [1.52, 4.273, 5.015], [3.969, 5.322, 8.447], [5.879, 8.986, 5.782], [1.099, 2.195, 0.432], [8.297, 0.4, 6.022], [3.791, 3.916, 0.548], [8.019, 9.537, 0.385], [9.064, 4.279, 2.035], [7.014, 8.488, 8.079], [7.931, 3.039, 7.543], [7.409, 4.083, 10.133], [9.011, 5.06, 4.842], [3.306, 6.068, 5.879], [9.305, 9.348, 8.818], [7.51, 0.814, 8.631], [6.721, 6.931, 3.999], [6.353, 2.021, 3.432], [5.543, 9.607, 9.727], [3.46, 7.328, 10.529], [6.145, 4.746, 2.122], [3.711, 0.3, 7.935], [3.874, 6.324, 3.335], [9.109, 1.709, 0.52], [8.946, 1.638, 3.124], [10.467, 4.274, 10.192], [1.729, 9.94, 9.803], [2.391, 2.977, 8.428], [6.344, 1.707, 0.381], [3.986, 3.527, 6.375], [0.129, 4.364, 7.716], [8.917, 7.722, 5.886], [7.473, 9.786, 3.246], [0.936, 6.903, 4.819], [6.592, 6.176, 6.934], [5.944, 4.436, 4.712], [5.034, 1.365, 5.731], [1.088, 2.235, 3.184], [1.45, 5.432, 2.314], [10.091, 2.309, 5.637], [3.754, 0.913, 1.071], [10.246, 1.5, 8.429], [0.186, 10.127, 4.439], [2.143, 8.639, 2.184], [2.265, 1.622, 5.845], [9.504, 7.517, 3.121], [5.024, 2.449, 8.725], [0.179, 10.37, 1.504], [3.486, 8.266, 7.943], [5.506, 8.217, 1.93], [1.52, 6.458, 8.345], [0.158, 6.908, 0.235], [8.809, 6.499, 8.938], [3.744, 3.236, 3.254], [3.286, 9.223, 4.723], [1.218, 9.378, 6.977], [6.068, 6.628, 9.894]], "Zn": [[1.956, 10.503, 5.083], [9.974, 6.001, 1.864], [3.878, 8.332, 3.108], [5.009, 5.195, 6.575], [9.095, 7.902, 10.452], [9.225, 4.097, 6.502], [0.305, 8.926, 2.911], [1.935, 7.032, 1.123], [9.869, 8.911, 7.044], [4.6, 0.735, 9.936], [5.187, 9.28, 7.588], [2.292, 10.285, 1.104]]}}, "structure_relaxed_by_dft": {"cubic_cell_side_angstrom": 10.532, "positions_angstrom": {"Al": [[7.153, 6.75, 8.426], [7.447, 9.706, 9.164], [1.002, 2.6, 4.959], [2.387, 9.673, 8.229], [5.484, 5.657, 3.482], [9.729, 6.668, 4.669], [3.181, 6.785, 8.87], [3.67, 1.838, 6.985], [8.75, 1.517, 7.277]], "Ga": [[2.259, 5.639, 4.042], [6.796, 5.493, 0.591], [10.421, 1.552, 1.934], [5.158, 8.095, 0.153], [9.371, 0.711, 4.624], [6.826, 2.5, 9.028], [7.031, 7.535, 5.753], [3.857, 3.729, 9.305], [0.673, 2.875, 9.103], [4.761, 2.882, 4.704], [8.935, 3.523, 0.368], [10.502, 5.793, 9.107], [7.405, 7.972, 2.59]], "In": [[2.103, 4.674, 6.959], [2.458, 7.877, 5.942], [10.286, 0.097, 9.973], [6.333, 0.126, 4.821], [7.52, 0.585, 1.649], [7.791, 3.676, 3.632], [2.086, 3.457, 1.789], [4.98, 2.594, 1.723]], "O": [[7.952, 6.796, 1.198], [1.436, 4.263, 5.013], [4.016, 5.316, 8.404], [5.795, 8.895, 5.73], [1.101, 2.128, 0.444], [8.182, 0.338, 5.983], [3.737, 3.911, 0.549], [7.977, 9.503, 0.355], [8.994, 4.255, 2.037], [7.003, 8.437, 7.995], [7.857, 3.051, 7.458], [7.386, 4.071, 10.039], [8.985, 5.042, 4.825], [3.313, 6.03, 5.825], [9.286, 9.277, 8.773], [7.538, 0.82, 8.538], [6.714, 6.873, 3.978], [6.262, 1.972, 3.425], [5.548, 9.594, 9.643], [3.471, 7.321, 10.49], [6.1, 4.7, 2.092], [3.67, 0.303, 7.929], [3.874, 6.31, 3.3], [9.051, 1.689, 0.516], [8.851, 1.655, 3.114], [10.472, 4.247, 10.2], [1.702, 9.876, 9.776], [2.398, 2.966, 8.388], [6.304, 1.722, 0.363], [3.946, 3.524, 6.343], [0.112, 4.341, 7.697], [8.902, 7.688, 5.854], [7.487, 9.748, 3.256], [0.962, 6.907, 4.77], [6.627, 6.09, 6.894], [5.932, 4.388, 4.681], [4.952, 1.333, 5.734], [1.023, 2.23, 3.22], [1.431, 5.401, 2.301], [9.927, 2.219, 5.683], [3.754, 0.908, 1.103], [10.207, 1.493, 8.379], [0.17, 10.051, 4.434], [2.157, 8.598, 2.189], [2.183, 1.653, 5.876], [9.452, 7.476, 3.103], [4.995, 2.427, 8.65], [0.144, 10.293, 1.518], [3.486, 8.23, 7.893], [5.533, 8.235, 1.929], [1.559, 6.401, 8.324], [0.181, 6.885, 0.239], [8.791, 6.445, 8.889], [3.687, 3.26, 3.246], [3.305, 9.26, 4.679], [1.232, 9.331, 6.927], [6.055, 6.62, 9.836]], "Zn": [[1.934, 10.497, 5.069], [9.935, 5.957, 1.848], [3.909, 8.332, 3.09], [5.028, 5.144, 6.542], [9.08, 7.88, 10.394], [9.078, 4.243, 6.562], [0.336, 8.854, 2.914], [1.956, 6.995, 1.13], [9.847, 8.894, 6.986], [4.567, 0.742, 9.898], [5.168, 9.277, 7.545], [2.271, 10.248, 1.11]]}}, "run_times": ["r²SCAN response to a field in our DFT code, 4 runs (99 to 101 atoms): 25 to 26 s each on one H100."]}